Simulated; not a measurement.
{"formula": "Hf2Pt9Bi", "space_group": "P4/mmm", "property": "plasma frequency and Fermi velocity", "method": {"name": "r²SCAN", "program": "The DFT code and BoltzTraP2 26.3.1", "known_error": "In our tests on 28 metals, its plasma frequencies missed the measured ones by 13% in the median and were mostly too high, most of all in the magnets Fe and FeSn, at 1.7 and 2.6 times the measured."}, "notes": ["BoltzTraP2 interpolated the bands from 270 irreducible k-points. The sums over the Fermi surface are at 300 K, without spin–orbit coupling. The plasma frequency is Drude's, unscreened. All electrons are taken to have one mean free path λ, which isn't calculated. Correlations that make electrons heavier are left out."], "structure": {"cell": {"a": 4.042, "c": 12.223}, "sites": [["Hf", "2g", 0, 0, 0.3373], ["Pt", "1c", 0.5, 0.5, 0], ["Pt", "2e", 0, 0.5, 0.5], ["Pt", "2h", 0.5, 0.5, 0.3378], ["Pt", "4i", 0, 0.5, 0.1797], ["Bi", "1a", 0, 0, 0]], "relaxed_in": "r²SCAN", "starting_structure": "a calculated one from the Alexandria database"}, "values": {"plasma_frequency_eV": 2.3, "rms_fermi_velocity_1e5_m_per_s": 3.49, "resistivity_times_mean_free_path_1e-16_ohm_m2": 34.6, "lowest_plasma_frequency_eV": 1.67, "highest_plasma_frequency_eV": 2.55, "resistivity_times_mean_free_path_along_best_axis_1e-16_ohm_m2": 27.9, "resistivity_times_mean_free_path_along_worst_axis_1e-16_ohm_m2": 67.0}, "ground_state": {"method": "r²SCAN", "program": "dft", "energy_above_hull_meV_per_atom": 68, "magnetic_order": "none"}, "notes_on_the_results": {"notes": ["The plasma frequency is 2.55 eV in the ab plane and 1.67 along c, with a root mean square of 2.30. On their own k-mesh, these sums have 0.28 states per eV and atom at the Fermi level.", "The resistivity times λ is 27.9 × 10⁻¹⁶ Ω m² in the ab plane and 67.0 along c, with a harmonic mean of 34.6."]}, "run_times": {"this_property": ["r²SCAN single point with band energies (12 atoms, 256 k-points, bands at 50 k-points): 36 s on 4 vCPUs (Intel Xeon).", "r²SCAN single point with band energies, 4 runs (12 atoms, 256 k-points): from 21 s (bands at 112 k-points) to 61 s (bands at 320 k-points) on 16 vCPUs (Intel Xeon), summing to 2.5 min.", "BoltzTraP2, band interpolation and Boltzmann transport, 3 runs (12 atoms, 7 bands): from 4 s (50 irreducible k-points) to 5 s (270 irreducible k-points) on 4 vCPUs (AMD EPYC), summing to 13 s.", "Together these used 43 vCPU-minutes."]}}